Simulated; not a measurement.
{"formula": "CePt4Ge12", "space_group": "Im-3", "property": "magnetic moments under pressure", "method": {"name": "r²SCAN, from cells of slightly less and more volume with the shape and atoms relaxed, at 0 K", "program": "dft", "known_error": "In our tests of r²SCAN on three strongly magnetic metals, the net moment's fall with pressure was within 12% of the measured one in two of them, but three times too small in YFe₂, and in 29 crystals whose d ln m/d ln V was 1 or more, another meta-GGA found no magnetic order in half, and typically differed by a factor of two in the rest."}, "notes": ["The values leave out spin–orbit coupling.", "The remaining notes are on the crystal's structure and ground state.", "r²SCAN leaves the 4f electron of trivalent Ce at the Fermi level, which can make an insulator a metal. A partly filled 4f shell has several states in r²SCAN, and a calculation can end in one that is up to 0.1 eV per atom above the lowest.", "r²SCAN can give a metal moments that are too large, or that the real one lacks, and can choose the wrong order."], "caution": "Some of these results are doubtful; see the notes after them.", "values": {"log_moment_slope_with_log_volume": 0.7, "hydrostatic_bulk_modulus_GPa": 117}, "structure": {"cell": {"a": 8.645}, "sites": [["Ce", "2a", 0, 0, 0], ["Pt", "8c", 0.25, 0.25, 0.25], ["Ge", "24g", 0, 0.1499, 0.3546]], "relaxed_in": "r²SCAN", "starting_structure": "a calculated one from the Materials Project"}, "ground_state": {"method": "r²SCAN", "program": "dft", "energy_above_hull_meV_per_atom": 16, "magnetic_order": "antiferromagnetic"}, "notes_on_the_results": {"notes": ["With 2% less and more volume (steps of 0.02 in ln V), and the shape and atoms relaxed, in the same magnetic order, the pressure changes by +2.45 and −2.23 GPa, which is a bulk modulus of 117 GPa.", "The integral of the spin density's size, which is 0.07 μB per atom, changes by −1.53% when squeezed and by +1.28% when stretched, so d ln m/d ln V is 0.70.", "Its elastic constants didn't settle whether the structure is mechanically stable, and these results are for it with its symmetry kept."]}, "run_times": {"this_property": ["r²SCAN relaxation in a fixed cell, 6 runs (34 atoms, 128 k-points, spin-polarised): from 11 min (2 steps) to 16 min (3 steps) on 16 vCPUs, summing to 83 min.", "r²SCAN relaxation in a fixed cell (34 atoms, 128 k-points, spin-polarised, 1 step): 19 min on 32 vCPUs (AMD EPYC).", "r²SCAN relaxation in a fixed cell, with its SCF unconverged (34 atoms, 128 k-points, spin-polarised): 9.3 min on 16 vCPUs (AMD EPYC).", "Together these used 35 vCPU-hours."]}}